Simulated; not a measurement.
{"formula": "Cu2ZnZrS4", "space_group": "I-42m", "property": "infrared spectrum", "method": {"name": "r²SCAN, from the harmonic vibrations at Γ and the Born charges", "program": "dft", "known_error": "In our tests of r²SCAN on 200 measured infrared and Raman lines of 41 crystals, half of the frequencies were within 1.6% and nine in ten within 7%, soft ones worst, but no intensity was compared with a measurement."}, "notes": ["By symmetry, the optical modes are 2A1 + 2B1, seen in Raman spectra alone; 4B2 + 6E, seen in both Raman and infrared spectra; and A2, seen in neither.", "Only a few kinds of bond are examined in naming a mode's motion, so it may also stretch others.", "The lines are at their harmonic, transverse frequencies. Stability away from Γ wasn't calculated. Intensities are areas, averaged over directions and for a mole of the formula as it's written. A relative one has the largest as 100, and is null where symmetry forbids the line. Brackets give the direction of the field that is absorbed. Only the main shares of the kinetic energy are given.", "The remaining notes are on the crystal's structure and ground state.", "r²SCAN puts Cu's and Ag's filled d levels too high, so such a compound's gap is typically 0.6 to 1.1 eV too narrow, and can close."], "values": {"infrared_active_lines": 10, "strongest_line_cm-1": 354, "its_intensity_km_per_mol": 1012, "total_intensity_km_per_mol": 2307, "highest_polar_longitudinal_frequency_cm-1": 392, "lines": [{"frequency_cm-1": 66, "symmetry": "B1", "relative_intensity": null, "raman_active": true, "kinetic_energy": "Cu 89%"}, {"frequency_cm-1": 71, "symmetry": "E (⊥ c)", "relative_intensity": 1, "raman_active": true, "kinetic_energy": "Cu 45%, Zr 24%, S 19%"}, {"frequency_cm-1": 90, "symmetry": "B2 (∥ c)", "relative_intensity": 0, "raman_active": true, "kinetic_energy": "Zr 46%, Zn 32%, S 18%"}, {"frequency_cm-1": 92, "symmetry": "E (⊥ c)", "relative_intensity": 1, "raman_active": true, "kinetic_energy": "Cu 52%, Zn 22%, S 16%"}, {"frequency_cm-1": 143, "symmetry": "B2 (∥ c)", "relative_intensity": 0, "raman_active": true, "kinetic_energy": "Cu 63%, Zn 27%"}, {"frequency_cm-1": 160, "symmetry": "E (⊥ c)", "relative_intensity": 3, "raman_active": true, "kinetic_energy": "Cu 45%, Zn 34%"}, {"frequency_cm-1": 242, "symmetry": "E (⊥ c)", "relative_intensity": 39, "raman_active": true, "kinetic_energy": "S 73%, Cu 23%", "motion": "stretches Cu–S"}, {"frequency_cm-1": 271, "symmetry": "B2 (∥ c)", "relative_intensity": 23, "raman_active": true, "kinetic_energy": "S 69%, Zn 25%", "motion": "stretches Zn–S"}, {"frequency_cm-1": 274, "symmetry": "A2", "relative_intensity": null, "raman_active": false, "kinetic_energy": "S 100%", "motion": "stretches Cu–S"}, {"frequency_cm-1": 284, "symmetry": "B1", "relative_intensity": null, "raman_active": true, "kinetic_energy": "S 89%", "motion": "stretches Cu–S"}, {"frequency_cm-1": 287, "symmetry": "E (⊥ c)", "relative_intensity": 21, "raman_active": true, "kinetic_energy": "S 83%", "motion": "stretches Zn–S"}, {"frequency_cm-1": 299, "symmetry": "A1", "relative_intensity": null, "raman_active": true, "kinetic_energy": "S 100%", "motion": "stretches Zn–S"}, {"frequency_cm-1": 354, "symmetry": "E (⊥ c)", "relative_intensity": 100, "raman_active": true, "kinetic_energy": "S 71%, Zr 29%"}, {"frequency_cm-1": 362, "symmetry": "A1", "relative_intensity": null, "raman_active": true, "kinetic_energy": "S 100%"}, {"frequency_cm-1": 370, "symmetry": "B2 (∥ c)", "relative_intensity": 39, "raman_active": true, "kinetic_energy": "S 75%, Zr 25%"}]}, "structure": {"cell": {"a": 5.475, "c": 10.6}, "sites": [["Cu", "4d", 0, 0.5, 0.25], ["Zn", "2a", 0, 0, 0], ["Zr", "2b", 0, 0, 0.5], ["S", "8i", 0.2421, 0.2421, 0.1317]], "relaxed_in": "r²SCAN", "starting_structure": "a calculated one from the Alexandria database"}, "ground_state": {"method": "r²SCAN", "program": "dft", "energy_above_hull_meV_per_atom": 68, "magnetic_order": "none"}, "notes_on_the_results": {"notes": ["The Born charges, as means over directions and each element's atoms, are 0.60 for Cu, 2.20 for Zn, 3.99 for Zr and −1.85 for S. A line's dipole needn't follow from the mean Born charges, since their principal values run from 1.63 to 2.48 for Zn and from −3.08 to −1.02 for S."]}, "run_times": {"this_property": ["r²SCAN DFPT Γ-point phonons, permittivity and Born charges with their ground state (8 atoms, 147 k-points, further k-points of its own for the field's response): 47 s on 16 vCPUs (Intel Xeon)."]}}